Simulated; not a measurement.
{"material": "amorphous In₈₇Sn₁₃ oxide", "family": "amorphous oxide semiconductors", "design": {"base": "In", "second": "Sn", "second_percent": 13, "third": null, "third_percent": 0, "fourth": null, "fourth_percent": 0}, "nominal_atomic_percent": {"In": 33.92, "O": 61.01, "Sn": 5.07}, "method": "One cell of this glass, which learned potentials quenched from the melt and DFT then relaxed. One cell's values scatter about the glass's. Springs kept the hot anions from pairing. So fast a quench leaves more disorder than a real glass has, and the composition may really crystallise or unmix. VASP then calculated the cells in r²SCAN+rVV10 at one k-point, without spin. A cell counts as relaxed if no force is over 0.15 eV/Å. A learned potential proposes how the ions follow a strain or a field, and directions in which it slides are pinned. That can leave one cell's modulus a fifth too high. The moduli are Voigt's averages, an upper bound. Neighbours are counted within 1.32 times the cation's usual distance to its three nearest anions, and their means are over the cations. The mean bond length averages each kind of bond's median. The formation energy is from the elements' crystals and molecules, whose runs had their own cutoff and k-meshes, with no correction. The electrons' responses are plain r²SCAN's. The spectrum is of independent electrons on a finer mesh, with the empty bands raised by HSE06's shift. Tauc's line is fitted where α is 30,000 to 200,000 per cm, and no gap is given where it ends well below the cells' lowest transitions. The index is at 633 nm, from ε∞ in a finite field, with that spectrum's dispersion.", "check_against_measurements": {"summary": "Against measurements on dense films and bulk glasses of oxides and oxynitrides, this method's mean error, and its root-mean-square error in a change, were: density 1% low and 5% (45 cases); Young's modulus 18% low and 21% (29 cases); index 1% high and 3% (34 cases); dielectric constant κ 3% low and 37% (76 cases); Tauc gap 13% low and 23% (31 cases, and 1 with no value). Over amorphous materials of all sorts, they were 1% high and 2% for 50 bond lengths, and 1% high and 13% for 53 coordination numbers. No formation energy or thermal conductivity was compared.", "properties": {"density": {"bar": "met", "least_change_taken_as_resolved": "12%"}, "Young's modulus": {"bar": "missed, with an error in a change of 21% (23% among films), against a bar of 11% and 64% for predicting no change", "least_change_taken_as_resolved": "26%"}, "refractive index": {"bar": "missed, with an error in a change of 4.1% among films, against a bar of 3.5% and 19% for predicting no change", "least_change_taken_as_resolved": "7%"}, "dielectric constant κ": {"bar": "missed, with an error in a change of 37% (45% among films), against a bar of 15% and 90% for predicting no change", "least_change_taken_as_resolved": "57%"}, "mean bond length": {"bar": "missed, with an error in a change of 2.7% among films, against a bar of 2% and 22% for predicting no change", "least_change_taken_as_resolved": "4%"}, "mean coordination number": {"bar": "missed, with an error in a change of 13% (15% among films), against a bar of 10% and 69% for predicting no change", "least_change_taken_as_resolved": "17%"}}}, "atoms_in_the_cell": {"In": 34, "O": 61, "Sn": 5}, "density_g_per_cm3": 6.864, "youngs_modulus_gpa": 104.97, "mean_coordination": 5.667, "mean_bond_length_angstrom": 2.158, "formation_energy_ev_per_atom": -1.781, "bulk_modulus_gpa": 108.992, "shear_modulus_gpa": 39.183, "failures": [], "structure_from_the_learned_potential": {"cubic_cell_side_angstrom": 11.001, "positions_angstrom": {"In": [[0.657, 3.772, 0.937], [0.828, 8.613, 2.465], [5.519, 4.414, 4.323], [10.002, 4.223, 8.489], [3.327, 6.422, 1.725], [8.582, 7.174, 3.897], [0.376, 5.283, 3.73], [8.785, 6.184, 0.646], [4.291, 2.43, 0.997], [6.758, 1.018, 3.383], [8.186, 4.412, 5.904], [1.655, 2.177, 9.141], [10.464, 2.241, 5.881], [2.43, 10.215, 0.211], [5.731, 5.89, 7.733], [9.64, 1.302, 10.805], [1.367, 10.363, 5.704], [2.971, 8.212, 7.855], [9.164, 9.978, 5.526], [6.447, 0.308, 0.358], [5.535, 8.15, 10.275], [6.86, 3.793, 10.32], [3.248, 7.053, 4.844], [9.134, 9.114, 0.462], [6.02, 8.289, 2.796], [2.399, 2.364, 3.91], [8.587, 7.258, 8.427], [4.4, 1.481, 6.308], [4.054, 10.613, 3.498], [2.54, 4.473, 6.792], [7.732, 1.089, 8.073], [0.234, 7.082, 6.476], [8.562, 3.704, 2.746], [4.473, 10.989, 8.895]], "O": [[1.813, 5.584, 0.163], [10.045, 2.167, 1.746], [3.055, 1.274, 7.938], [8.829, 2.792, 7.198], [5.875, 10.351, 2.317], [9.528, 5.759, 7.045], [10.858, 10.245, 1.443], [4.682, 6.291, 9.536], [1.902, 6.939, 3.117], [4.745, 8.666, 4.467], [2.421, 10.103, 2.375], [10.731, 3.022, 10.069], [4.063, 1.732, 2.927], [10.594, 0.248, 6.615], [1.661, 3.934, 2.813], [6.739, 7.692, 7.322], [9.823, 3.831, 4.602], [10.404, 7.5, 1.12], [7.738, 1.962, 10.026], [4.455, 9.629, 7.141], [6.385, 2.025, 1.491], [7.615, 10.445, 6.792], [6.151, 4.46, 6.317], [10.031, 5.898, 9.859], [3.826, 6.37, 6.808], [2.358, 2.856, 0.082], [1.873, 8.216, 0.515], [5.736, 1.37, 7.846], [7.498, 5.154, 8.836], [3.68, 3.322, 5.391], [10.871, 9.81, 4.145], [2.898, 0.538, 5.073], [4.937, 3.241, 10.031], [7.62, 4.574, 1.052], [6.272, 10.067, 9.752], [1.468, 5.589, 5.51], [7.594, 5.43, 4.08], [8.739, 0.611, 4.081], [1.314, 6.977, 8.416], [0.526, 1.482, 4.21], [4.251, 4.668, 1.148], [3.645, 9.114, 9.663], [7.023, 2.969, 4.064], [7.903, 7.752, 2.035], [7.761, 7.699, 10.355], [4.831, 7.78, 1.203], [7.51, 8.79, 4.643], [10.373, 8.646, 9.759], [10.155, 4.948, 1.972], [4.13, 0.51, 0.0], [10.482, 7.064, 4.425], [9.881, 8.615, 7.125], [8.415, 10.937, 1.007], [5.611, 0.222, 4.993], [1.622, 9.882, 7.759], [0.876, 0.325, 10.019], [9.257, 0.082, 9.137], [0.641, 3.224, 7.303], [4.556, 6.032, 3.586], [1.916, 8.315, 5.786], [2.514, 4.158, 8.738]], "Sn": [[6.085, 9.334, 6.081], [10.848, 10.142, 8.496], [10.344, 0.481, 2.899], [3.553, 4.703, 10.272], [0.646, 7.113, 10.358]]}}, "structure_relaxed_by_dft": {"cubic_cell_side_angstrom": 10.981, "positions_angstrom": {"In": [[0.651, 3.756, 0.937], [0.814, 8.587, 2.481], [5.513, 4.41, 4.281], [9.964, 4.211, 8.473], [3.316, 6.421, 1.705], [8.574, 7.164, 3.868], [0.373, 5.272, 3.717], [8.761, 6.168, 0.644], [4.282, 2.426, 0.999], [6.753, 1.007, 3.386], [8.164, 4.406, 5.878], [1.643, 2.175, 9.122], [10.433, 2.233, 5.863], [2.419, 10.193, 0.219], [5.711, 5.857, 7.719], [9.643, 1.288, 10.788], [1.385, 10.339, 5.705], [2.974, 8.187, 7.849], [9.151, 9.954, 5.521], [6.433, 0.305, 0.374], [5.533, 8.137, 10.248], [6.846, 3.781, 10.302], [3.243, 7.037, 4.834], [9.106, 9.098, 0.459], [5.99, 8.243, 2.796], [2.396, 2.376, 3.904], [8.564, 7.246, 8.399], [4.398, 1.497, 6.295], [4.047, 10.594, 3.498], [2.531, 4.46, 6.781], [7.709, 1.085, 8.071], [0.232, 7.062, 6.458], [8.54, 3.686, 2.727], [4.459, 10.976, 8.887]], "O": [[1.802, 5.563, 0.162], [10.028, 2.17, 1.749], [3.043, 1.277, 7.917], [8.806, 2.787, 7.182], [5.87, 10.318, 2.318], [9.506, 5.754, 7.019], [10.853, 10.238, 1.427], [4.672, 6.277, 9.521], [1.904, 6.92, 3.112], [4.726, 8.652, 4.47], [2.415, 10.078, 2.38], [10.712, 3.016, 10.051], [4.061, 1.731, 2.927], [10.585, 0.247, 6.607], [1.674, 3.94, 2.796], [6.713, 7.671, 7.308], [9.807, 3.829, 4.586], [10.382, 7.486, 1.129], [7.744, 1.963, 10.017], [4.447, 9.613, 7.137], [6.382, 2.036, 1.498], [7.601, 10.424, 6.786], [6.131, 4.454, 6.286], [10.007, 5.878, 9.842], [3.816, 6.351, 6.799], [2.349, 2.826, 0.093], [1.876, 8.187, 0.523], [5.72, 1.384, 7.844], [7.487, 5.14, 8.813], [3.683, 3.335, 5.368], [10.854, 9.793, 4.138], [2.891, 0.554, 5.066], [4.923, 3.231, 10.003], [7.577, 4.576, 1.061], [6.277, 10.055, 9.732], [1.468, 5.575, 5.492], [7.574, 5.423, 4.046], [8.734, 0.618, 4.087], [1.311, 6.956, 8.4], [0.526, 1.495, 4.189], [4.254, 4.659, 1.155], [3.643, 9.092, 9.657], [7.014, 2.959, 4.067], [7.88, 7.749, 2.015], [7.743, 7.686, 10.325], [4.818, 7.772, 1.186], [7.499, 8.771, 4.634], [10.365, 8.634, 9.75], [10.133, 4.94, 1.961], [4.125, 0.503, 0.014], [10.476, 7.071, 4.397], [9.865, 8.6, 7.117], [8.404, 10.923, 1.029], [5.604, 0.227, 4.992], [1.63, 9.856, 7.76], [0.863, 0.328, 10.008], [9.234, 0.07, 9.126], [0.633, 3.221, 7.282], [4.577, 6.056, 3.563], [1.908, 8.297, 5.775], [2.502, 4.148, 8.727]], "Sn": [[6.074, 9.319, 6.069], [10.832, 10.125, 8.482], [10.33, 0.482, 2.893], [3.546, 4.693, 10.255], [0.644, 7.093, 10.338]]}}, "run_times": ["melt and quench on the learned potential PET-MAD-S 1.6 (with VASP's single points, to correct its pressure), 6 runs (100 atoms): 2,883 to 8,519 s each on 16 vCPUs (AMD EPYC, Intel Xeon).", "r²SCAN+rVV10 relaxation in VASP, 6 runs (100 atoms): 576 to 4,510 s each on 16 vCPUs (AMD EPYC, Intel Xeon).", "r²SCAN response to a field in VASP, 4 runs (100 atoms): 2,446 to 3,758 s each on 16 vCPUs (AMD EPYC).", "r²SCAN+rVV10 force constants in VASP, 4 runs (100 atoms): 875 to 1,712 s each on 16 vCPUs (AMD EPYC, Intel Xeon).", "r²SCAN+rVV10 elastic constants in VASP, 6 runs (100 atoms): 1,309 to 2,454 s each on 16 vCPUs (AMD EPYC).", "HSE06 levels in VASP, 4 runs (100 atoms): 217 to 352 s each on 16 vCPUs (AMD EPYC, Intel Xeon).", "r²SCAN optical spectrum in VASP, 4 runs (100 atoms): 1,948 to 2,210 s each on 16 vCPUs (AMD EPYC)."]}